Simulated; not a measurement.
{"formula": "BiIn2S4", "space_group": "P4/nnc", "property": "Raman spectrum", "method": {"name": "harmonic modes at Γ, from force constants by displacements in r²SCAN+rVV10, and Born charges and Raman tensors by perturbation theory in r²SCAN, with Placzek's formula for a powder's areas at 532 nm and 300 K, off resonance", "program": "The DFT code, with our own scripts for the modes, their symmetries and their areas", "known_error": "In our tests on 40 insulators, half of 110 measured Raman lines were met within 1.4%, and nine in ten within 7%; the line of largest area was the one that is measured strongest in 8 of 10 crystals (whose spectra we took from memory), and no efficiency was set against a measured one."}, "notes": ["Strongest means of largest area. Widths aren't calculated, and a narrow line may stand taller.", "Only a few kinds of bond are examined in naming a mode's motion, so it may also stretch others.", "The vibrations are calculated without spin–orbit coupling, which can shift them with such heavy atoms.", "The remaining notes are on the crystal's structure and ground state.", "Without spin–orbit coupling, the gap in r²SCAN+rVV10 of a compound of Pb, Bi or Po can be far wider than the real one, as it is in PbTe and Bi₂Te₃.", "With spin–orbit coupling a gap in r²SCAN+rVV10 is usually too narrow, so it needn't be nearer the real one than the gap without."], "caution": "Some of these results are doubtful; see the notes after them.", "values": {"lines_allowed_by_symmetry": 25, "strongest_line_cm-1": 319, "strongest_line_percent_of_area": 27, "strongest_line_efficiency_1e-9_per_cm_per_sr": 1700, "total_efficiency_1e-9_per_cm_per_sr": 6200, "lines": [{"frequency_cm-1": 25, "symmetry": "Eg", "area_percent_of_strongest": null, "kinetic_energy_and_motion": "Bi 46%, In 37%, S 17%"}, {"frequency_cm-1": 42, "symmetry": "Eg", "area_percent_of_strongest": null, "kinetic_energy_and_motion": "In 65%, Bi 21%"}, {"frequency_cm-1": 53, "symmetry": "Eg", "area_percent_of_strongest": 12, "kinetic_energy_and_motion": "In 61%, Bi 25%"}, {"frequency_cm-1": 62, "symmetry": "B2g", "area_percent_of_strongest": 1, "kinetic_energy_and_motion": "In 72%, S 28%"}, {"frequency_cm-1": 66, "symmetry": "Eg", "area_percent_of_strongest": 22, "kinetic_energy_and_motion": "In 82%, S 15%"}, {"frequency_cm-1": 71, "symmetry": "Eg", "area_percent_of_strongest": 21, "kinetic_energy_and_motion": "Bi 54%, In 25%, S 22%"}, {"frequency_cm-1": 91, "symmetry": "Eg", "area_percent_of_strongest": 3, "kinetic_energy_and_motion": "In 54%, Bi 28%, S 18%"}, {"frequency_cm-1": 107, "symmetry": "A1g", "area_percent_of_strongest": 50, "kinetic_energy_and_motion": "Bi 100%"}, {"frequency_cm-1": 111, "symmetry": "B1g", "area_percent_of_strongest": 4, "kinetic_energy_and_motion": "In 71%, S 29%"}, {"frequency_cm-1": 154, "symmetry": "B2g", "area_percent_of_strongest": "<1", "kinetic_energy_and_motion": "In 70%, S 30%"}, {"frequency_cm-1": 156, "symmetry": "Eg", "area_percent_of_strongest": "<1", "kinetic_energy_and_motion": "S 85%"}, {"frequency_cm-1": 174, "symmetry": "Eg", "area_percent_of_strongest": 6, "kinetic_energy_and_motion": "S 88%"}, {"frequency_cm-1": 205, "symmetry": "B1g", "area_percent_of_strongest": 1, "kinetic_energy_and_motion": "S 100%"}, {"frequency_cm-1": 208, "symmetry": "B2g", "area_percent_of_strongest": 1, "kinetic_energy_and_motion": "S 88%"}, {"frequency_cm-1": 208, "symmetry": "A1g", "area_percent_of_strongest": 93, "kinetic_energy_and_motion": "S 100%"}, {"frequency_cm-1": 264, "symmetry": "Eg", "area_percent_of_strongest": 11, "kinetic_energy_and_motion": "S 84%, In 15%; stretches In–S"}, {"frequency_cm-1": 270, "symmetry": "Eg", "area_percent_of_strongest": 20, "kinetic_energy_and_motion": "S 87%; stretches In–S"}, {"frequency_cm-1": 273, "symmetry": "B2g", "area_percent_of_strongest": "<1", "kinetic_energy_and_motion": "S 72%, In 28%; stretches In–S"}, {"frequency_cm-1": 277, "symmetry": "A1g", "area_percent_of_strongest": 1, "kinetic_energy_and_motion": "S 100%; stretches In–S"}, {"frequency_cm-1": 278, "symmetry": "B1g", "area_percent_of_strongest": "<1", "kinetic_energy_and_motion": "S 80%, In 20%; stretches In–S"}, {"frequency_cm-1": 296, "symmetry": "Eg", "area_percent_of_strongest": 4, "kinetic_energy_and_motion": "S 80%, In 19%; stretches In–S"}, {"frequency_cm-1": 305, "symmetry": "Eg", "area_percent_of_strongest": "<1", "kinetic_energy_and_motion": "S 77%, In 22%; stretches In–S"}, {"frequency_cm-1": 319, "symmetry": "A1g", "area_percent_of_strongest": 100, "kinetic_energy_and_motion": "S 100%; stretches In–S"}, {"frequency_cm-1": 335, "symmetry": "B1g", "area_percent_of_strongest": 2, "kinetic_energy_and_motion": "S 91%; stretches In–S"}, {"frequency_cm-1": 355, "symmetry": "B2g", "area_percent_of_strongest": 10, "kinetic_energy_and_motion": "S 82%, In 18%; stretches In–S"}], "optical_modes_by_where_symmetry_allows_them": {"Raman": "4A1g + 4B1g + 5B2g + 12Eg", "infrared": "5A2u + 11Eu", "neither Raman nor infrared": "5A1u + 5A2g + 3B1u + 4B2u"}, "mean_electronic_permittivity": 6.52}, "structure": {"origin_choice": 2, "cell": {"a": 7.565, "c": 13.199}, "sites": [["Bi", "4e", 0.25, 0.25, 0.1284], ["In", "4c", 0.25, 0.75, 0.75], ["In", "4d", 0.25, 0.75, 0], ["S", "16k", 0.0797, 0.5724, 0.6256]], "relaxed_in": "r²SCAN+rVV10", "starting_structure": "a guess, made by putting other elements into another crystal's structure, and relaxing or resizing it with learned potentials"}, "ground_state": {"method": "r²SCAN+rVV10", "program": "dft", "energy_above_hull_meV_per_atom": 41, "magnetic_order": "none"}, "notes_on_the_results": {"notes": ["Its lines under 50 cm⁻¹ aren't counted among the strongest, in the shares or in the efficiencies. They lie close to the laser's own line, and their areas go nearly as the inverse square of an unsure frequency. As calculated, and in percent of the strongest line above 50 cm⁻¹, those areas are under 1 at 25 and 23 at 42 cm⁻¹.", "The line at 208 cm⁻¹ is 93% as strong as the strongest, so a small error could make them change places.", "In the vibration at 319 cm⁻¹, with the largest move of an atom taken as 0.1 Å, the first-order changes of length include +0.07 to +0.08 Å for In–S (2.48 to 2.49 Å long) and −0.05 Å for Bi–S (2.83 Å long).", "With a least direct gap of only 2.50 eV in r²SCAN+rVV10, the Raman strengths are rough, and in our test a gap of 1.2 eV gave ZnO the wrong strongest line. They grow fast as a gap narrows, so any error in the gap shows in them, and a laser of 2.33 eV that is near the real gap, or above it, gives other strengths, by resonance.", "A separate calculation of its harmonic spectrum, by frozen waves, found no imaginary mode at its own wavevectors."]}, "run_times": {"this_property": ["r²SCAN+rVV10 finite-difference Γ-point phonons with their ground state (28 atoms, 18 k-points): 2.4 min on 16 vCPUs (AMD EPYC).", "r²SCAN DFPT permittivity and Born charges with their ground state (28 atoms, 18 k-points, further k-points of its own for the field's response): 45 s on 16 vCPUs (AMD EPYC).", "r²SCAN DFPT Raman tensors and χ⁽²⁾ with their ground state (28 atoms, 18 k-points, 48-point k-mesh for the density and further k-points of its own for the field's response): 6.8 min on 16 vCPUs (AMD EPYC).", "Together these used 2.7 vCPU-hours."]}}